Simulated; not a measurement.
{"subject": "Diffusion of one Ru adatom at a B step (with a triangular microfacet) of Ru(0001)", "series": ["Adatoms at a B step (with a triangular microfacet) of Ru(0001), in which the adatom changes", "Ru adatoms at a B step (with a triangular microfacet) of metals' close-packed faces, in which the substrate's metal changes", "Metals' own adatoms at a B step (with a triangular microfacet) of metals' close-packed faces, in which the metal changes"], "substrate": "The cell has Ru₁₀₈ and one adatom, in 8.07 × 19.12 Å at 90°, and is 24.6 Å high. It was cut from the hcp crystal (a = 2.691 Å in PBEsol, and r²SCAN+rVV10's c/a of 1.577), with close-packed rows along x, and its lowest 54 atoms are held. The slab is the vicinal (1 0 -1 8) face, whose straight steps have no kinks and lie only four or five rows apart. The clean slab was relaxed in each semilocal method, also from one random shake, which found nothing lower by over 0.02 eV. No other reconstruction was tried, whatever the real face does.", "method": {"PBEsol": "Plane-wave PAW in the DFT code, with a cutoff of 420 eV (the middle of a smooth one), 4 × 2 k-points shifted off Γ, Gaussian smearing of 0.15 eV extrapolated to zero, and a dipole correction. Spin is collinear, with a free moment. Each site and saddle is converged to 0.03 eV/Å on DFT's own forces, and each saddle's DFT curvature along its path is negative or nearly zero, unless a doubt says otherwise. Forces had an SCF tolerance of 1e-6 eV an atom, which is looser than the default. Each energy had the default, and the program's search for lower electronic states. In a magnetic slab that search keeps the order of the slab's moments.", "r²SCAN+rVV10": "Converged in the same way at its own lattice constant (+0.2%), with a cutoff of 450 eV. Its points began at PBEsol's, and it had no search of its own for other sites or paths.", "RPBE": "Converged in the same way at its own lattice constant (+1.6%), with a cutoff of 420 eV. Its points began at PBEsol's, and it had no search of its own for other sites or paths.", "search": "The learned potential PET-MAD-S v1.6.0 and then PET-OMAD-S v1.0.0, corrected to this case's 37 PBEsol points, proposed the structures. From 17 unlike places it found 9 sites and traced 6 paths between sites, and 1 exchange with one surface atom, of which DFT followed the lowest if it came within about 0.6 eV of the hops. Every energy here is DFT's, but which sites a saddle joins, and the stability of each point in other directions, rest on that corrected potential.", "left_out": "The energies have no zero-point or thermal part, and no spin–orbit coupling. The cell is neutral, and the surface has no defects but those named."}, "known_errors": ["Against 5 measured barriers along steps, r²SCAN+rVV10's median error is 35% (0.27 eV), and against 10 measured Ehrlich–Schwoebel barriers it is 0.15 eV (120% of their mean size), with 0.68 eV the worst. PBEsol's are 39% and 136%, and RPBE's 30% and 98%. Always guessing the median measured value would err by 18% and 0.05 eV (44%), so both miss our marks. It was noticed afterwards that one measured descent probably counts from a trap at the step's brink. Counted so, r²SCAN+rVV10's median error falls to 0.10 eV (85%), which still misses. Real steps have kinks, at which descent can be easier. On flat faces, mostly of metals, r²SCAN+rVV10's barriers have a median error of 26% against 87 measurements, which misses our mark of 20%.", "Against 26 measured adsorption energies of metal atoms, nearly all on metals, r²SCAN+rVV10's median error is 26% (0.53 eV; always guessing the measured median gives 15%), and it binds too strongly in 21. That misses our mark of 10%.", "A harder search from other starts, begun on another potential, was made for 7 random cases of this sort (1 slower one had not ended, and may do worse). It changed none of 27 barriers by over 0.03 eV, and 1 more had a value in only one of the searches. Rearranged structures are only met by chance, and it met one over 0.1 eV below the usual search's lowest in none of those cases.", "In 4 random cases at steps, one more layer with a finer k-mesh and more vacuum changed barriers by a mean of 0.02 eV (4% of their mean size) and at most 0.05 eV, and adsorption energies by a mean of 0.01 eV (1% or less of their mean size) and at most 0.01 eV. It changed one case's Ehrlich–Schwoebel barriers by more, from +0.09 to -0.06 eV by a hop, and from -0.07 to -0.16 by exchange. Wider terraces weren't tried. "], "meanings": "An adsorption energy is from the clean slab and the free atom, and is negative where the atom binds. The terrace's hop runs along the step, between the first and second rows behind the edge's own. A barrier for descending counts from the lowest site at the brink, or from the terrace's if the brink has none. An Ehrlich–Schwoebel barrier is the descent's saddle less that of the terrace's hop. In an exchange the adatom takes the place of an atom of the edge, and pushes it out to the step's foot. Exchange on the terrace and along the foot isn't covered, though on some (100) faces it is the terrace's easier move.", "doubts": ["Some of these results are doubtful; see the notes after them."], "energies_eV": {"barrier for hopping on the terrace": {"PBEsol": 0.629, "r²SCAN+rVV10": 0.502, "RPBE": 0.57}, "barrier for hopping along the step's foot": {"PBEsol": 0.675, "r²SCAN+rVV10": 0.653, "RPBE": 0.581}, "barrier for descending by a hop": {"PBEsol": 0.654, "r²SCAN+rVV10": 0.601, "RPBE": 0.507}, "Ehrlich–Schwoebel barrier, by a hop": {"PBEsol": 0.263, "RPBE": 0.177}, "barrier for descending by exchange": {"PBEsol": 0.636, "r²SCAN+rVV10": 0.504, "RPBE": 0.568}, "Ehrlich–Schwoebel barrier, by exchange": {"PBEsol": 0.246, "RPBE": 0.238}, "energy at the step's foot, from the terrace": {"PBEsol": -0.71, "r²SCAN+rVV10": -0.683, "RPBE": -0.489}, "adsorption energy at the step's foot": {"PBEsol": -6.88, "r²SCAN+rVV10": -5.861, "RPBE": -5.205}}, "agreement_between_methods": ["The barrier for hopping along the step's foot spans 0.094 eV among these 3 methods, or 15% of their mean size.", "The adsorption energy at the step's foot spans 1.675 eV among these 3 methods, or 28% of their mean size.", "Of descent by a hop and descent by exchange, descent by a hop is lower in RPBE, while descent by exchange is lower in r²SCAN+rVV10, while the two lie within 0.02 eV in PBEsol.", "They agree on the sign of each energy that more than one of them gives."], "rates_per_second": {"about": "At 25, 100, 250 and 400 °C, for crossing one copy of that saddle from the site that its barrier counts from, by transition-state theory with no tunnelling or recrossing. Every method takes PBEsol's prefactors, which treat the adatom alone, on a held slab, as a quantum harmonic oscillator. The prefactors haven't been checked against measurements, and an error of 0.1 eV in a barrier changes a rate 49-fold at 25 °C and 5.6-fold at 400 °C.", "hopping on the terrace": {"prefactor": "3.6e12, 3.6e12, 3.5e12, 3.5e12 (from vibrations of 3.6, 3.6 and 6.7 THz at the site, and 3.9 and 6.3 THz across the saddle)", "PBEsol": "8.3e1, 1.1e4, 3.1e6, 6.9e7", "r²SCAN+rVV10": "1.2e4, 5.9e5, 5.2e7, 6.2e8", "RPBE": "8.3e2, 7.1e4, 1.1e7, 1.9e8", "fastest_over_slowest": "1.4e2, 52, 17, 8.9"}, "hopping along the step's foot": {"prefactor": "1.3e12, 1.3e12, 1.3e12, 1.3e12 (from vibrations of 2.0, 3.0 and 6.2 THz at the site, and 4.9 and 5.7 THz across the saddle)", "PBEsol": "5.1e0, 1.0e3, 4.1e5, 1.2e7", "r²SCAN+rVV10": "1.2e1, 2.0e3, 6.7e5, 1.7e7", "RPBE": "2.0e2, 1.9e4, 3.3e6, 5.9e7", "fastest_over_slowest": "39, 19, 8, 5.1"}, "descending by a hop": {"prefactor": "2.7e12, 2.7e12, 2.6e12, 2.6e12 (from vibrations of 3.3, 3.5 and 6.6 THz at the site, and 4.1 and 7.0 THz across the saddle)", "PBEsol": "2.3e1, 3.9e3, 1.3e6, 3.4e7", "r²SCAN+rVV10": "1.8e2, 2.0e4, 4.3e6, 8.4e7", "RPBE": "7.1e3, 3.8e5, 3.5e7, 4.2e8", "fastest_over_slowest": "3.1e2, 97, 26, 13"}, "descending by exchange": {"prefactor": "3.6e12, 3.6e12, 3.5e12, 3.5e12 (assumed to be that for hopping on the terrace, so these rates may be tenfold off or more)", "PBEsol": "6.3e1, 9.1e3, 2.6e6, 6.1e7", "r²SCAN+rVV10": "1.1e4, 5.5e5, 4.9e7, 5.9e8", "RPBE": "9.0e2, 7.6e4, 1.2e7, 2.0e8", "fastest_over_slowest": "1.7e2, 61, 19, 9.7"}}, "sites_and_saddles_in_PBEsol": {"terrace site": {"nearest_neighbours_A": "2 Ru at 2.35, 1 Ru at 2.37", "distance_beyond_the_edge's_row_A": -3.76, "height_over_the_edge's_row_A": 1.74, "most_displaced_atom_of_the_slab": "Ru, by 0.15 Å", "adatom's_Bader_charge_e": -0.05, "adatom's_Hirshfeld_moment_muB": 0.0, "change_in_the_work_function_eV": -0.27, "atoms_around_the_adatom_A": "Ru 0.00 0.00 0.00; Ru 1.45 -0.47 -1.79; Ru -1.45 -0.47 -1.79; Ru 0.00 2.02 -1.24; Ru -2.71 1.90 -1.33; Ru 2.71 1.90 -1.33; Ru 0.00 -2.68 -2.35; Ru 0.00 0.83 -3.66"}, "saddle on the terrace": {"energy_over_the_terrace_site_eV": 0.629, "nearest_neighbours_A": "2 Ru at 2.30, 1 Ru at 2.65", "distance_beyond_the_edge's_row_A": -3.23, "height_over_the_edge's_row_A": 1.77, "most_displaced_atom_of_the_slab": "Ru, by 0.20 Å", "adatom's_Bader_charge_e": -0.06, "adatom's_Hirshfeld_moment_muB": 0.0, "change_in_the_work_function_eV": -0.26, "adatom's_rough_share_of_the_motion_along_the_path": 0.88, "atoms_around_the_adatom_A": "Ru 0.00 0.00 0.00; Ru -0.54 -1.05 -1.97; Ru 1.00 1.54 -1.39; Ru -1.78 1.40 -1.37; Ru 2.26 -0.91 -1.95; Ru -0.42 3.60 -0.99; Ru -3.15 -0.92 -1.98; Ru 0.91 0.32 -3.79; Ru 0.91 -3.18 -2.51; Ru 3.65 1.40 -1.49; Ru -0.41 2.58 -3.29"}, "site at the brink": {"energy_over_the_terrace_site_eV": 0.239, "nearest_neighbours_A": "1 Ru at 2.36, 2 Ru at 2.37", "distance_beyond_the_edge's_row_A": -1.4, "height_over_the_edge's_row_A": 1.72, "most_displaced_atom_of_the_slab": "Ru, by 0.16 Å", "adatom's_Bader_charge_e": -0.06, "adatom's_Hirshfeld_moment_muB": 0.0, "change_in_the_work_function_eV": -0.26, "atoms_around_the_adatom_A": "Ru 0.00 0.00 0.00; Ru 0.00 1.90 -1.39; Ru -1.45 -0.52 -1.80; Ru 1.45 -0.52 -1.80; Ru 2.71 1.75 -1.35; Ru -2.71 1.75 -1.35; Ru 0.00 -2.72 -2.34; Ru 0.00 0.77 -3.66"}, "saddle of the descent by a hop": {"energy_over_the_terrace_site_eV": 0.892, "nearest_neighbours_A": "2 Ru at 2.26", "distance_beyond_the_edge's_row_A": 0.88, "height_over_the_edge's_row_A": 1.51, "most_displaced_atom_of_the_slab": "Ru, by 0.12 Å", "adatom's_Bader_charge_e": -0.05, "adatom's_Hirshfeld_moment_muB": 0.0, "adatom's_rough_share_of_the_motion_along_the_path": 0.97, "atoms_around_the_adatom_A": "Ru 0.00 0.00 0.00; Ru -1.46 -0.52 -1.64; Ru 1.46 -0.52 -1.64; Ru 0.00 -2.69 -2.12; Ru 0.00 0.83 -3.40; Ru -2.71 -2.71 -2.15; Ru 2.71 -2.71 -2.15; Ru -4.04 -0.53 -1.69; Ru -2.70 0.84 -3.40; Ru 2.70 0.84 -3.40"}, "saddle of the descent by exchange": {"energy_over_the_terrace_site_eV": 0.875, "nearest_neighbours_A": "1 Ru at 2.29, 1 Ru at 2.36, 1 Ru at 2.47", "distance_beyond_the_edge's_row_A": -0.76, "height_over_the_edge's_row_A": 1.3, "most_displaced_atom_of_the_slab": "Ru, by 1.13 Å, with its neighbours 1 Ru at 2.29, 1 Ru at 2.39, 1 Ru at 2.55, 1 Ru at 2.62 Å", "adatom's_Bader_charge_e": -0.05, "adatom's_Hirshfeld_moment_muB": 0.0, "change_in_the_work_function_eV": -0.15, "adatom's_rough_share_of_the_motion_along_the_path": 0.34, "atoms_around_the_adatom_A": "Ru 0.00 0.00 0.00; Ru -0.51 2.07 -0.82; Ru 1.27 -1.20 -1.58; Ru -1.54 -1.15 -1.54; Ru 2.52 1.01 -1.06; Ru -2.85 1.09 -1.11; Ru -0.16 0.09 -3.39; Ru 1.15 2.38 -2.82; Ru -0.16 -3.45 -2.09; Ru -1.54 2.40 -2.96"}, "site at the step's foot": {"energy_over_the_terrace_site_eV": -0.71, "nearest_neighbours_A": "1 Ru at 2.47, 2 Ru at 2.54, 2 Ru at 2.59", "distance_beyond_the_edge's_row_A": 2.31, "height_over_the_edge's_row_A": -0.08, "most_displaced_atom_of_the_slab": "Ru, by 0.11 Å", "adatom's_Bader_charge_e": -0.07, "adatom's_Hirshfeld_moment_muB": 0.0, "change_in_the_work_function_eV": -0.06, "atoms_around_the_adatom_A": "Ru 0.00 0.00 0.00; Ru 0.00 -0.97 -2.27; Ru 1.37 1.31 -1.69; Ru -1.37 1.31 -1.69; Ru 1.35 -2.17 -0.43; Ru -1.35 -2.17 -0.43; Ru 2.71 -0.92 -2.19; Ru -2.71 -0.92 -2.19; Ru 0.00 3.64 -1.24; Ru 0.00 1.05 -3.93"}, "saddle along the step's foot": {"energy_over_the_terrace_site_eV": -0.035, "nearest_neighbours_A": "2 Ru at 2.35, 2 Ru at 2.71", "distance_beyond_the_edge's_row_A": 2.24, "height_over_the_edge's_row_A": 0.01, "most_displaced_atom_of_the_slab": "Ru, by 0.12 Å", "adatom's_Bader_charge_e": -0.01, "adatom's_Hirshfeld_moment_muB": 0.0, "change_in_the_work_function_eV": -0.09, "adatom's_rough_share_of_the_motion_along_the_path": 0.93, "atoms_around_the_adatom_A": "Ru 0.00 0.00 0.00; Ru 0.00 -2.30 -0.47; Ru 0.00 1.45 -1.85; Ru -1.34 -0.85 -2.20; Ru 1.34 -0.85 -2.20; Ru -2.69 -2.20 -0.47; Ru 2.69 -2.20 -0.47; Ru -2.68 1.40 -1.80; Ru 2.68 1.40 -1.80; Ru -1.34 3.72 -1.33; Ru 1.34 3.72 -1.33"}}, "clean_surface": {"work_function_eV": {"PBEsol": 4.85, "r²SCAN+rVV10": 4.81, "RPBE": 4.54}, "largest_Hirshfeld_moment_of_an_atom_muB": {"PBEsol": 0.0, "r²SCAN+rVV10": 0.88, "RPBE": 0.0}}, "free_atom": {"moment_muB": {"PBEsol": 4.0, "r²SCAN+rVV10": 4.0, "RPBE": 4.0}}, "notes_on_the_results": {"doubts": ["For the terrace site, saddle on the terrace, site at the brink, saddle of the descent by a hop and site at the step's foot, the program warned in r²SCAN+rVV10 that it couldn't confirm the electronic state as the lowest.", "The methods give the adatom unlike spins at its lowest site, with 0.0 μB in PBEsol, 1.6 μB in r²SCAN+rVV10 and 0.0 μB in RPBE.", "The clean slab is magnetic in r²SCAN+rVV10 (up to 0.88 μB on an atom), but not in PBEsol and RPBE. That magnetism may be an error of the functional, which its values then carry."]}, "run_times": ["r²SCAN+rVV10 relaxation of a bulk metal in the DFT code (2 atoms): 12 s on 8 vCPUs (AMD EPYC).", "r²SCAN+rVV10 relaxation of a clean slab (108 atoms): 201 s on one H100.", "PBEsol relaxation of a bulk metal in the DFT code (2 atoms): 8 s on 8 vCPUs (AMD EPYC).", "PBEsol relaxation of a clean slab, 2 runs (108 atoms): 13 to 35 s each on one H100.", "search for sites and paths on the learned potential PET-MAD-S v1.6.0 (109 atoms): 468 s on 8 vCPUs (AMD EPYC).", "PBEsol single points that steer the search in the DFT code, 7 runs (109 atoms): 18 to 34 s each on one H100.", "search for sites and paths on the learned potential PET-OMAD-S v1.0.0, corrected to the DFT points so far, 5 runs (109 atoms): 184 to 374 s each on 8 vCPUs (AMD EPYC, Intel Xeon).", "PBEsol points that settle a minimum, and its search for lower states, in the DFT code, 3 runs (109 atoms): 41 to 48 s each on one H100.", "PBEsol points that settle a saddle, and its search for lower states, in the DFT code, 5 runs (109 atoms): 56 to 88 s each on one H100.", "PBEsol single point of a clean slab, with the search for lower states, in the DFT code (108 atoms): 27 s on one H100.", "PBEsol states of a free atom in the DFT code (1 atoms): 14 s on 8 vCPUs (AMD EPYC).", "PBEsol single points for the adatom's vibrations in the DFT code, 6 runs (109 atoms): 23 to 51 s each on one H100.", "r²SCAN+rVV10 single point of a clean slab, with the search for lower states, in the DFT code (108 atoms): 150 s on one H100.", "r²SCAN+rVV10 states of a free atom in the DFT code (1 atoms): 40 s on 8 vCPUs (AMD EPYC).", "r²SCAN+rVV10 points that settle a minimum, and its search for lower states, in the DFT code, 3 runs (109 atoms): 191 to 299 s each on one H100.", "r²SCAN+rVV10 points that settle a saddle, and its search for lower states, in the DFT code, 5 runs (109 atoms): 105 to 461 s each on one H100.", "RPBE relaxation of a bulk metal in the DFT code (2 atoms): 8 s on 8 vCPUs (AMD EPYC).", "RPBE relaxation of a clean slab, 2 runs (108 atoms): 15 to 30 s each on one H100.", "RPBE single point of a clean slab, with the search for lower states, in the DFT code (108 atoms): 28 s on one H100.", "RPBE states of a free atom in the DFT code (1 atoms): 16 s on 8 vCPUs (AMD EPYC).", "RPBE points that settle a minimum, and its search for lower states, in the DFT code, 3 runs (109 atoms): 38 to 63 s each on one H100.", "RPBE points that settle a saddle, and its search for lower states, in the DFT code, 5 runs (109 atoms): 46 to 186 s each on one H100."]}